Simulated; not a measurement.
{"material": "AlN with La on 8.33% of the cation sites, as a (0001) film at 0% biaxial strain", "series": ["AlN with 4 X on cation sites, in a cell of 48 formula units, as a film at 0% strain: the element X changes", "Wurtzites with 4 La on cation sites, in a cell of 48 formula units, as a film at 0% strain: the host changes", "AlN with n La on cation sites, in a cell of 48 formula units, as a film at 0% strain: the number n changes", "AlN with 4 La on cation sites, in a cell of 48 formula units, as a film: the strain changes"], "method": "Plane-wave PAW DFT in our DFT code, with static nuclei, in a neutral periodic cell of 48 formula units, Al44La4N48. Structures were searched with the learned potential PET-MAD, which also proposed the steps, and relaxed on r²SCAN+rVV10's forces at the k-point (¼, ¼, ¼). Values in r²SCAN, PBEsol and LDA are each relaxed again in that functional, on its own lattice, and HSE06's are single points on the r²SCAN+rVV10 structures. Energies, gaps and charges are taken on four k-points that include Γ, after a search for lower electronic states, which also tries spin in the main method, and in the others if the gap is narrow. A gap is between the last filled and the first empty level there, a defect's included. The smooth cutoff is centred at 570 eV, or 510 eV in HSE06. The film is a bulk cell with no surfaces, whose plane is held at this strain from the same composition's stress-free wurtzite phase (positive is tensile). Its height is free. The cations are in one fixed quasi-random arrangement. Coordinations are Hoppe's effective ones, with their weighted bond lengths. The dopants' and vacancies' sites aren't searched again in the reversed state, so it can differ in energy. Uniform reversal is a climbing elastic band on which the columns of atoms along c are held in step. The atoms are otherwise free. A barrier is its top over the starting state. That top wasn't tested for a second unstable direction, so a lower way may lie beside it. The polarisation is half the charge that a reversal moves along c, by Berry phases. Those phases, and the images' and the reversed state's energies, are at (¼, ¼, ¼). The steepest slope is the field along c at which the band's own path would run downhill throughout. Nothing is relaxed in a field, so it only estimates the intrinsic coercive field. Real films switch by nuclei and moving walls, at lower fields. The free path holds no atoms, and its barrier depends on the cell's size. It was searched with PET-MAD, on which its way between the saddles rests. The other methods have only the saddle that is highest in the main one.", "known_errors": ["The checks against measurements give mean differences, for r²SCAN+rVV10 unless another method is named. Our marks were set beforehand. A value's is in brackets, and changes between compositions or stresses have to be within 50% of their size, with 80% going the right way.", "The polarisation, against the remanent one of AlScN, AlBN, AlYN, AlGdN, GaScN and ZnMgO films: 7% off on 15 values (mark 10%); the changes are 37% off; 6 of 6 go the right way. This met our marks.", "The steepest slope of a uniform reversal's energy against its polarisation, in stress-free cells, against alloy films' coercive fields: 4.0 times as large on 9 values (mark 50%). This missed our marks. In clamped AlScN it's 6 times. Films switch by nuclei and moving walls.", "That slope's relative changes, against those of coercive fields: the changes are 39% off; 12 of 14 go the right way. This met our marks.", "Barriers have no measured values. Other dopants weren't checked, nor the effects of vacancies.", "VASP's r²SCAN+rVV10 differs by 1% on 6 barriers (of 228 meV per formula unit on average).", "In undoped crystals, on 24 barriers (of 409 meV per formula unit on average), the differences from the RPA are 3% for r²SCAN+rVV10, 4% for r²SCAN, 8% for PBEsol, 4% for LDA and 2% for HSE06.", "The free path is searched twice, the second time harder, and the lower sound one is kept. ", "Our DFT code warns that the Berry phases' mesh is coarse, but 2×2×4 k-points changed 7 polarisations by 0.2% at most.", "Another quasi-random arrangement of the dopants changed 12 uniform barriers by 4% on average, and 19 meV per formula unit at most."], "starting_state": {"r²SCAN+rVV10": {"a_A": 3.179, "c_A": 5.074, "c_over_a": 1.596, "mean_u": 0.3828, "least_and_most_buckling_of_a_column_A": [0.36, 0.69], "volume_per_cation_site_A3": 22.21, "by_element": {"Al": {"coordination": 4.0, "bond_A": 1.904, "bader_charge_e": 2.49}, "La": {"coordination": 4.1, "bond_A": 2.314, "bader_charge_e": 1.81}, "N": {"coordination": 3.7, "bond_A": 1.908, "bader_charge_e": -2.44}}, "mean_stress_in_the_plane_GPa": 0.0}, "gap_eV": {"r²SCAN+rVV10": 3.4, "HSE06": 4.23}}, "uniform_reversal": {"by the layered hexagonal structure": {"motion": "Each buckled layer flattens, and buckles the other way.", "barrier_meV_per_formula_unit": {"r²SCAN+rVV10": 446.0, "r²SCAN": 444.3, "PBEsol": 408.5, "LDA": 421.3, "HSE06": 439.7}, "polarisation_uC_per_cm2": {"r²SCAN+rVV10": 127.2, "r²SCAN": 127.0, "PBEsol": 126.1, "LDA": 128.2}, "steepest_slope_as_a_field_there_and_back_MV_per_cm": {"r²SCAN+rVV10": [37.4, 36.8], "r²SCAN": [37.7, 37.1], "PBEsol": [34.0, 33.3], "LDA": [35.1, 34.5]}, "reversed_state's_energy_meV_per_formula_unit": {"r²SCAN+rVV10": 1.0, "r²SCAN": 1.0, "PBEsol": 0.9, "LDA": 1.0}, "r²SCAN+rVV10": {"anions'_mean_travel_against_the_cations_A": 1.189, "effective_charge_of_an_anion_over_that_travel_e": -2.97, "images": {"charge_switched_uC_per_cm2": [0.0, 4.6, 16.2, 36.9, 64.2, 94.9, 127.0, 159.0, 189.8, 217.1, 237.9, 249.5, 254.5], "energy_meV_per_formula_unit": [0.0, 11.1, 58.9, 159.2, 294.0, 405.0, 446.1, 405.3, 295.6, 162.8, 63.3, 14.4, 1.0], "largest_force_left_eV_per_A": 0.05}}, "top": {"r²SCAN+rVV10": {"a_A": 3.179, "c_A": 4.756, "c_over_a": 1.496, "mean_u": 0.4997, "least_and_most_buckling_of_a_column_A": [-0.01, 0.01], "volume_per_cation_site_A3": 20.82, "by_element": {"Al": {"coordination": 3.5, "bond_A": 1.832, "bader_charge_e": 2.51}, "La": {"coordination": 3.9, "bond_A": 2.256, "bader_charge_e": 1.77}, "N": {"coordination": 3.2, "bond_A": 1.831, "bader_charge_e": -2.45}}, "mean_stress_in_the_plane_GPa": -24.0}, "gap_eV": {"r²SCAN+rVV10": 3.0, "HSE06": 3.7}}}}, "lowest_free_path_found": {"search": "PET-MAD relaxed 10 paths, towards 1 reversed state. The one that was kept, by its r²SCAN+rVV10 top, began as the route by the layered hexagonal structure, taken by single columns. It has 21 high summits in PET-MAD, of which r²SCAN+rVV10 refined 1.", "barrier_meV_per_formula_unit": {"r²SCAN+rVV10": 58.6, "r²SCAN": 53.1, "PBEsol": 60.0, "LDA": 62.9, "HSE06": 53.8}, "r²SCAN+rVV10": {"barrier_eV_per_cell": 2.81, "barrier_over_the_lowest_uniform_one": 0.13, "columns_at_the_top": {"under a fifth of the way": 10, "on their way": 1, "over four fifths of the way": 13}}, "top": {"r²SCAN+rVV10": {"a_A": 3.179, "c_A": 5.212, "c_over_a": 1.639, "mean_u": 0.5073, "least_and_most_buckling_of_a_column_A": [-0.73, 0.76], "volume_per_cation_site_A3": 22.81, "by_element": {"Al": {"coordination": 3.9, "bond_A": 1.896, "bader_charge_e": 2.49}, "La": {"coordination": 4.3, "bond_A": 2.353, "bader_charge_e": 1.84}, "N": {"coordination": 3.7, "bond_A": 1.898, "bader_charge_e": -2.44}}, "mean_stress_in_the_plane_GPa": 0.0}, "gap_eV": {"r²SCAN+rVV10": 3.36, "HSE06": 4.15}}}, "changes": {"from": "AlN with La on 8.33% of the cation sites, stress-free", "the barrier to uniform reversal by the layered hexagonal structure, in meV per formula unit": {"r²SCAN+rVV10": 171.4, "r²SCAN": 161.7, "PBEsol": 180.9, "LDA": 191.3, "HSE06": 171.0, "methods_agree_on_the_sign": "yes"}, "the barrier on the lowest free path found, in meV per formula unit": {"r²SCAN+rVV10": 2.7, "r²SCAN": 2.0, "PBEsol": 1.9, "LDA": 2.1, "HSE06": 1.6, "methods_agree_on_the_sign": "too close to tell"}, "the polarisation that reverses by the layered hexagonal structure, in μC/cm²": {"r²SCAN+rVV10": -0.1, "r²SCAN": 0.0, "PBEsol": 0.0, "LDA": 0.0, "methods_agree_on_the_sign": "too close to tell"}}, "r²SCAN+rVV10_structure_at_the_top_by_the_layered_hexagonal_structure": {"cell_A": [[9.538, 0.0, 0.0], [0.0, 11.014, 0.0], [0.0, 0.0, 9.512]], "fractional_positions": {"Al": "0.9994 0.0014 0.9770; 0.1627 0.2514 0.9727; 0.0048 0.1686 0.2085; 0.1623 0.4207 0.1895; 0.9908 0.0024 0.4656; 0.1584 0.2551 0.4670; 0.0006 0.1681 0.7319; 0.1576 0.4159 0.7481; 0.9967 0.5016 0.9612; 0.1589 0.7510 0.9709; 0.0025 0.6648 0.2120; 0.1624 0.9135 0.2033; 0.9865 0.5009 0.4837; 0.1550 0.7529 0.4742; 0.0010 0.6636 0.7359; 0.1584 0.9167 0.7394; 0.3291 0.9970 0.9734; 0.5049 0.2455 0.9945; 0.3269 0.1701 0.1868; 0.5039 0.4120 0.2008; 0.5139 0.2486 0.4270; 0.3285 0.1594 0.7580; 0.3332 0.5009 0.9692; 0.5004 0.7520 0.9499; 0.3255 0.6716 0.1900; 0.4960 0.9246 0.1968; 0.5036 0.7547 0.5067; 0.3233 0.6759 0.7525; 0.5027 0.9221 0.7490; 0.6720 0.9970 0.9699; 0.8355 0.2450 0.9770; 0.6746 0.1602 0.2027; 0.8406 0.4099 0.1926; 0.6797 0.0002 0.4747; 0.8359 0.2490 0.4601; 0.6747 0.1550 0.7332; 0.8371 0.4101 0.7479; 0.6683 0.4964 0.9660; 0.8335 0.7505 0.9524; 0.8402 0.9212 0.2114; 0.6840 0.4984 0.4678; 0.8373 0.7532 0.5041; 0.6700 0.6666 0.7327; 0.8407 0.9186 0.7367", "La": "0.3360 0.0097 0.4742; 0.4966 0.3980 0.6966; 0.3296 0.5033 0.4683; 0.6614 0.6720 0.2333", "N": "0.0016 0.0061 0.2085; 0.1654 0.2550 0.1978; 0.0014 0.1647 0.4707; 0.1323 0.4103 0.4657; 0.0014 0.0046 0.7341; 0.1685 0.2505 0.7412; 0.0000 0.1659 0.9695; 0.1632 0.4182 0.9734; 0.9970 0.5019 0.2065; 0.1618 0.7473 0.2025; 0.9975 0.6626 0.4878; 0.1373 0.9096 0.4620; 0.9960 0.4978 0.7380; 0.1584 0.7554 0.7423; 0.9952 0.6656 0.9602; 0.1627 0.9165 0.9818; 0.3282 0.0059 0.2019; 0.5012 0.2407 0.1999; 0.3371 0.2182 0.4701; 0.5386 0.4094 0.4224; 0.3259 0.9936 0.7459; 0.5015 0.2043 0.7189; 0.3322 0.1668 0.9740; 0.4959 0.4101 0.9741; 0.3342 0.5031 0.1936; 0.4659 0.7698 0.2163; 0.3305 0.7043 0.4802; 0.5332 0.9088 0.4806; 0.3058 0.5142 0.7431; 0.4985 0.7518 0.7397; 0.3313 0.6711 0.9643; 0.5003 0.9196 0.9644; 0.6692 0.9940 0.2025; 0.8388 0.2462 0.2144; 0.6728 0.1616 0.4536; 0.8345 0.4114 0.4750; 0.6744 0.9935 0.7422; 0.8316 0.2460 0.7226; 0.6713 0.1635 0.9820; 0.8396 0.4081 0.9652; 0.6737 0.4759 0.1782; 0.8622 0.7649 0.2295; 0.6675 0.6611 0.5046; 0.8359 0.9163 0.4821; 0.6861 0.5054 0.7531; 0.8368 0.7528 0.7261; 0.6666 0.6701 0.9607; 0.8379 0.9145 0.9662"}}, "run_times": ["one route's r²SCAN+rVV10 relaxations and elastic bands in our DFT code, with starts and steps from PET-MAD (96 atoms): 1,203 s on 8 vCPUs (Intel Xeon).", "a search for paths with PET-MAD, and its r²SCAN+rVV10 saddles in our DFT code, 2 runs (96 atoms): 1,972 to 5,167 s each on 16 vCPUs (AMD EPYC).", "r²SCAN+rVV10 single points in our DFT code, with a search for lower electronic states and Bader charges (96 atoms): 256 s on 8 vCPUs (Intel Xeon).", "the phases, bands and saddle relaxed again in r²SCAN, in our DFT code, with steps from PET-MAD (96 atoms): 933 s on 8 vCPUs (Intel Xeon).", "r²SCAN single points in our DFT code, with a search for lower electronic states (96 atoms): 199 s on 8 vCPUs (Intel Xeon).", "the phases, bands and saddle relaxed again in PBEsol, in our DFT code, with steps from PET-MAD (96 atoms): 747 s on 8 vCPUs (Intel Xeon).", "PBEsol single points in our DFT code, with a search for lower electronic states (96 atoms): 61 s on 8 vCPUs (Intel Xeon).", "the phases, bands and saddle relaxed again in LDA, in our DFT code, with steps from PET-MAD (96 atoms): 686 s on 8 vCPUs (Intel Xeon).", "LDA single points in our DFT code, with a search for lower electronic states (96 atoms): 56 s on 8 vCPUs (Intel Xeon).", "HSE06 single points in our DFT code, with a search for lower electronic states (96 atoms): 553 s on 16 vCPUs (AMD EPYC).", "r²SCAN+rVV10 single points in our DFT code, with a search for lower electronic states and Berry phases (96 atoms): 235 s on 8 vCPUs (Intel Xeon).", "r²SCAN single points in our DFT code, with a search for lower electronic states and Berry phases (96 atoms): 221 s on 8 vCPUs (Intel Xeon).", "PBEsol single points in our DFT code, with a search for lower electronic states and Berry phases (96 atoms): 116 s on 8 vCPUs (Intel Xeon).", "LDA single points in our DFT code, with a search for lower electronic states and Berry phases (96 atoms): 226 s on 8 vCPUs (Intel Xeon)."]}